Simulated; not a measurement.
{"formula": "Fe6IrGe", "space_group": "R-3m", "property": "orbital make-up of the electronic states", "method": {"name": "r²SCAN, with Löwdin's projections of the states", "program": "our DFT code", "known_error": "In our tests on 61 crystals, our DFT code and VASP agreed within 0.05 eV on a centre and 1 point on a share nine times in ten, but another choice of orbitals often changes a share by 10 to 60% of itself, and typically moves a centre by 0.1 eV, or by 0.3 for an early metal's d and 0.7 for a metal's p."}, "notes": ["Our DFT code projects the states on free atoms' orbitals, made orthogonal by Löwdin's method, and our own script averages over energy, so counts and shares are approximate.", "A shell's centre is the mean energy of the middle 80% of its filled states, over all its element's atoms, and its marks are the means around their 10% and 90% points. Its count includes its share of the bonds, so a formally empty shell has one too.", "Energies are from the Fermi level, and states are counted down to −12 eV, or −17 for Ge 4s and Ge 4p. A shell may have gaps between its marks, so its centre is a mean and needn't be a level. Weight in a distant band can pull a mark far out, and the centre too.", "Densities of states are of both spins, and are converged to about 5%, except beside narrow peaks and in dips. Those at the Fermi level are averaged over about 0.1 eV, so beside a steep edge they take in its tail.", "The rest of the states lies in shells that aren't named, such as most elements' outer s, or in no orbital, as between the atoms. Most metals' empty p shells aren't projected on, so their neighbours' counts and shares take in part of that weight.", "These states are calculated without spin–orbit coupling, which would split Ir 5d.", "The remaining notes are on the crystal's structure and ground state.", "r²SCAN puts the magnetic metals Cr, Fe and Co too low in energy beside many of their compounds, so one that has been made can seem unstable, most of all where that element is among its competing phases.", "The magnetic orders were compared without spin–orbit coupling, which is strong on Ir, and can change which is lowest.", "r²SCAN can give a metal moments that are too large, or that the real one lacks, and can choose the wrong order."], "structure": {"cell": {"a": 4.126, "c": 20.359}, "sites": [["Fe", "6c", 0, 0, 0.1247], ["Fe", "6c", 0, 0, 0.2476], ["Fe", "6c", 0, 0, 0.3749], ["Ir", "3a", 0, 0, 0], ["Ge", "3b", 0, 0, 0.5]], "relaxed_in": "r²SCAN", "starting_structure": "a calculated one from the Alexandria database"}, "values": {"filled_shells": {"Fe 3d": {"electrons_per_atom": 6.7, "centre_eV": -2.85, "lower_mark_eV": -5.1, "upper_mark_eV": -1.0}, "Ir 5d": {"electrons_per_atom": 8.1, "centre_eV": -3.52, "lower_mark_eV": -5.6, "upper_mark_eV": -1.1}, "Ge 4s": {"electrons_per_atom": 1.5, "centre_eV": -9.98, "lower_mark_eV": -11.4, "upper_mark_eV": -4.0}, "Ge 4p": {"electrons_per_atom": 3.4, "centre_eV": -4.62, "lower_mark_eV": -6.9, "upper_mark_eV": -1.6}}, "states_at_the_fermi_level_per_eV_per_atom": 0.63, "mean_states_per_eV_per_atom_in_ranges_from_the_fermi_level": {"−1.5 to 0 eV": 0.98, "−0.3 to 0 eV": 0.53, "0 to 0.3 eV": 0.61, "0 to 1.5 eV": 0.67}, "shares_at_the_fermi_level_percent": {"Fe 3d": 78, "Ge 4p": 5, "Ir 5d": 5, "Ge 4s": 1, "the rest": 11}, "states_at_the_fermi_level_per_eV_per_atom_of_its_element": {"Fe 3d": 0.65, "Ir 5d": 0.26, "Ge 4s": 0.064, "Ge 4p": 0.26}}, "ground_state": {"method": "r²SCAN", "program": "our DFT code", "energy_above_hull_meV_per_atom": 38, "magnetic_order": "ferromagnetic"}, "notes_on_the_results": {"notes": ["Within 1.5 eV of the Fermi level the density of states, per eV and atom and averaged over about 0.1 eV, is highest (1.80) at −1.35 eV. It stays above half of that from −2.83 to −0.78 eV, which reaches beyond those 1.5 eV. Within 1.5 eV of the Fermi level it is lowest (0.30) at −0.45 eV."]}, "run_times": {"this_property": ["Our DFT code, r²SCAN single point with density of states (8 atoms, 10×10×10 k-mesh, 19×19×19 k-mesh for the density of states, spin-polarised): 93 s on 16 vCPUs (Intel Xeon)."]}}